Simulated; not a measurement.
{"formula": "Pt2B", "space_group": "Pnma", "property": "orbital make-up of the electronic states", "method": {"name": "r²SCAN, with Löwdin's projections of the states", "program": "our DFT code", "known_error": "In our tests on 61 crystals, our DFT code and VASP agreed within 0.05 eV on a centre and 1 point on a share nine times in ten, but another choice of orbitals often changes a share by 10 to 60% of itself, and typically moves a centre by 0.1 eV, or by 0.3 for an early metal's d and 0.7 for a metal's p."}, "notes": ["Our DFT code projects the states on free atoms' orbitals, made orthogonal by Löwdin's method, and our own script averages over energy, so counts and shares are approximate.", "A shell's centre is the mean energy of the middle 80% of its filled states, over all its element's atoms, and its marks are the means around their 10% and 90% points. Its count includes its share of the bonds, so a formally empty shell has one too.", "Energies are from the Fermi level, and states are counted down to −12 eV, or −17 for B 2p. A shell may have gaps between its marks, so its centre is a mean and needn't be a level. Weight in a distant band can pull a mark far out, and the centre too.", "Densities of states are of both spins, and are converged to about 5%, except beside narrow peaks and in dips. Those at the Fermi level are averaged over about 0.1 eV, so beside a steep edge they take in its tail.", "The rest of the states lies in shells that aren't named, such as most elements' outer s, or in no orbital, as between the atoms. Most metals' empty p shells aren't projected on, so their neighbours' counts and shares take in part of that weight.", "These states are calculated without spin–orbit coupling, which would split Pt 5d."], "caution": "The crystal's structure or ground state is in some doubt; see the notes after the results.", "values": {"filled_shells": {"Pt 5d": {"electrons_per_atom": 8.9, "centre_eV": -3.86, "lower_mark_eV": -6.7, "upper_mark_eV": -1.6}, "B 2p": {"electrons_per_atom": 2.4, "centre_eV": -5.4, "lower_mark_eV": -7.5, "upper_mark_eV": -1.7}}, "states_at_the_fermi_level_per_eV_per_atom": 0.31, "mean_states_per_eV_per_atom_in_ranges_from_the_fermi_level": {"−1.5 to 0 eV": 0.42, "−0.3 to 0 eV": 0.33, "0 to 0.3 eV": 0.29, "0 to 1.5 eV": 0.23}, "shares_at_the_fermi_level_percent": {"Pt 5d": 63, "B 2p": 16, "the rest": 22}, "states_at_the_fermi_level_per_eV_per_atom_of_its_element": {"Pt 5d": 0.29, "B 2p": 0.15}}, "structure": {"cell": {"a": 5.423, "b": 4.02, "c": 7.391}, "sites": [["Pt", "4c", 0.0255, 0.25, 0.1281], ["Pt", "4c", 0.4429, 0.25, 0.8845], ["B", "4c", 0.3176, 0.25, 0.6148]], "relaxed_in": "r²SCAN", "starting_structure": "a calculated one from the Alexandria database"}, "ground_state": {"method": "r²SCAN", "program": "our DFT code", "energy_above_hull_meV_per_atom": 70, "magnetic_order": "none"}, "notes_on_the_results": {"notes": ["Within 1.5 eV of the Fermi level the density of states, per eV and atom and averaged over about 0.1 eV, is highest (0.68) at the lower end of that range. Within 1.5 eV of the Fermi level it is lowest (0.15) at +1.20 eV.", "The remaining notes are on the crystal's structure and ground state.", "The crystal lies 70 meV per atom above another structure of this formula, one built by analogy with a form of Pd₂B, in space group Pnnm."]}, "run_times": {"this_property": ["Our DFT code, r²SCAN single point with density of states (12 atoms, 315 k-points, 1,728-point k-mesh for the density of states): 13 s on 16 vCPUs (AMD EPYC)."]}}